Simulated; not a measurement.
{"formula": "BaSnF4", "space_group": "Cmcm", "property": "Bader charges", "method": {"name": "r²SCAN, with Bader's analysis of the density", "program": "our DFT code", "known_error": "In our tests on over 100 crystals, our DFT code's and VASP's mean charges of an element differed by 0.01 e in the median, and by about 0.3 e at most, in perchlorates, where our DFT code's match a calculation with all the electrons."}, "notes": ["A Bader charge is not an oxidation state: in a salt it's usually smaller, and in an alloy it also counts how the atoms share the space.", "Our own script averages the atoms' charges, and gives any maximum of the density on a bond between two like atoms of a non-metal or metalloid to those atoms.", "The values leave out spin–orbit coupling.", "The remaining notes are on the crystal's structure and ground state.", "The gap of a halide in r²SCAN is typically 25 to 35% too narrow, by our tests."], "caution": "The crystal's structure or ground state is in some doubt; see the notes after the results.", "values": {"mean_charges_e": {"Ba": 1.72, "Sn": 1.57, "F": -0.82}, "mean_basin_volumes_Å3": {"Ba": 24.6, "Sn": 28.1, "F": 17.1}}, "structure": {"cell": {"a": 4.278, "b": 14.616, "c": 7.99}, "sites": [["Ba", "4c", 0, 0.2075, 0.25], ["Sn", "4c", 0, 0.9316, 0.25], ["F", "4c", 0, 0.3901, 0.25], ["F", "4c", 0, 0.6204, 0.25], ["F", "8f", 0, 0.1772, 0.5821]], "relaxed_in": "r²SCAN", "starting_structure": "a calculated one from the Alexandria database"}, "ground_state": {"method": "r²SCAN", "program": "our DFT code", "energy_above_hull_meV_per_atom": 93, "magnetic_order": "none"}, "notes_on_the_results": {"notes": ["The basins leave out 3% of the cell, where the density is under 0.001 electrons per bohr³.", "The remaining notes are on the crystal's structure and ground state.", "The crystal's relaxation began in space group P2_1/m with 12 atoms in the primitive cell, and ended within 0.03 Å of the higher symmetry of space group Cmcm.", "The crystal lies 93 meV per atom above another structure of this formula, one from the Materials Project in space group P4/nmm."]}, "run_times": {"this_property": ["Our DFT code, r²SCAN single point with Bader charges (12 atoms, 162 k-points): 28 s on 4 vCPUs (Intel Xeon)."]}}